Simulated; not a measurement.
{"formula": "CsHSO4", "space_group": "P2_1/m", "property": "Bader charges", "method": {"name": "r²SCAN, with Bader's analysis of the density", "program": "our DFT code", "known_error": "In our tests on over 100 crystals, our DFT code's and VASP's mean charges of an element differed by 0.01 e in the median, and by about 0.3 e at most, in perchlorates, where our DFT code's match a calculation with all the electrons."}, "notes": ["A Bader charge is not an oxidation state: in a salt it's usually smaller, and in an alloy it also counts how the atoms share the space.", "Our own script averages the atoms' charges, and gives any maximum of the density on a bond between two like atoms of a non-metal or metalloid to those atoms.", "The remaining notes are on the crystal's structure and ground state.", "A real form can lie above another if it is made at high pressure or temperature. DFT can also misrank two forms, as r²SCAN puts rutile above anatase, and hcp Co above bcc.", "The gap in r²SCAN is typically 20 to 30% too narrow, by our tests."], "caution": "The crystal's structure or ground state is in some doubt; see the notes after the results.", "structure": {"cell": {"a": 5.513, "b": 5.812, "c": 7.211, "beta": 101.35}, "sites": [["Cs", "2e", 0.4881, 0.25, 0.286], ["H", "2a", 0, 0, 0], ["S", "2e", 0.0462, 0.25, 0.7615], ["O", "2e", 0.183, 0.25, 0.61], ["O", "2e", 0.7781, 0.25, 0.7048], ["O", "4f", 0.1269, 0.0406, 0.8862]], "relaxed_in": "r²SCAN", "starting_structure": "a calculated one from the Materials Project"}, "values": {"mean_charges_e": {"Cs": 0.93, "H": 0.66, "S": 4.05, "O": -1.41}, "mean_basin_volumes_Å3": {"Cs": 36.0, "H": 1.1, "S": 3.7, "O": 17.7}}, "ground_state": {"method": "r²SCAN", "program": "our DFT code", "energy_above_hull_meV_per_atom": 11, "magnetic_order": "none"}, "notes_on_the_results": {"notes": ["The remaining notes are on the crystal's structure and ground state.", "The crystal lies 11 meV per atom above another structure of this formula, one from the Materials Project in space group P2_1/c."]}, "run_times": {"this_property": ["Our DFT code, r²SCAN single point with Bader charges (14 atoms, 160 k-points): 28 s on 4 vCPUs (AMD EPYC)."]}}